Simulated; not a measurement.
{"formula": "Ag3Bi", "space_group": "Pmmn", "property": "relaxed structure and formation energy", "method": {"name": "r²SCAN", "program": "our DFT code", "known_error": "On compounds other than oxides and halides in our tests, it missed measured formation enthalpies by 0.06 eV per atom and volumes by 1.6% on average. Its competing phases and elements may have used any of our builds. Put on one zero, their energies agreed within 0.13 meV per atom in nine of ten, but about one magnetic run in fifty ended in another state."}, "notes": ["A learned potential took the relaxation's first steps, and DFT finished it. No distortion of lower symmetry was looked for, except any that an order of spins or orbitals brings, so the crystal may be unstable against one.", "The values with spin–orbit coupling rest on a further run, with no atom moved. All the others leave it out. In our tests on six compounds, our DFT code and VASP differed by 0.01 eV per atom on average in the coupling's effect on the formation energy.", "The hull is built from a list of measured and predicted phases of these elements, in the same method. Most of those were relaxed by a learned potential and then loosely by DFT, which in a few left the potential's cell as it was.", "In our tests the cohesive energies of 22 transition metals missed by 0.4 eV per atom on average, and a compound carries its elements' errors in proportion.", "Without spin–orbit coupling, which lowers free atoms of Tl, Pb, Bi and Po, the cohesive energy is too high.", "The states at the Fermi level are averaged over about 0.1 eV.", "A label such as Ag1 counts that element's sites, in the structure's order.", "The formation energy is relative to fcc Ag and rhombohedral Bi."], "values": {"formation_energy_eV_per_atom": 0.078, "energy_above_hull_meV_per_atom": 78, "cohesive_energy_eV_per_atom": 2.64, "band_gap_eV": 0.0, "states_at_fermi_level_per_eV_per_atom": 0.31, "unenhanced_sommerfeld_coefficient_mJ_per_K2_per_mol_of_atoms": 0.72, "density_g_per_cm3": 10.71, "volume_Å3_per_atom": 20.64, "magnetic_order": "none", "formation_energy_with_spin_orbit_eV_per_atom": 0.096, "band_gap_with_spin_orbit_eV": 0.0, "states_at_fermi_level_with_spin_orbit_per_eV_per_atom": 0.28, "dimensions_of_bonding": 3, "is_polar": false, "nearest_neighbours_Å": {"Ag–Ag": 2.9, "Ag–Bi": 3.06}, "neighbours": {"Ag1": "8 Ag (2 at 2.90, 4 at 2.94 and 2 at 3.56 Å) and 4 Bi (2 at 3.06 and 2 at 3.15 Å) [anticuboctahedron]", "Ag2": "8 Ag (7 at 2.90 to 3.05 and 1 at 3.56 Å) and 4 Bi (2 at 3.07, 1 at 3.20 and 1 at 3.23 Å) [anticuboctahedron]", "Bi": "12 Ag at 3.06 to 3.23 Å [anticuboctahedron]"}, "lowest_mixture_of_other_formulas": [{"formula": "Ag", "share_of_atoms": 0.75}, {"formula": "Bi", "share_of_atoms": 0.25}], "energy_above_that_mixture_meV_per_atom": 78}, "structure": {"origin_choice": 2, "cell": {"a": 4.784, "b": 6.071, "c": 5.685}, "sites": [["Ag", "2a", 0.25, 0.25, 0.212], ["Ag", "4e", 0.25, 0.5014, 0.6453], ["Bi", "2b", 0.25, 0.75, 0.1483]], "relaxed_in": "r²SCAN", "before_relaxation": {"source": "a calculated one from the Alexandria database", "space_group": "Pmmn", "origin_choice": 2, "cell": {"a": 4.824, "b": 6.061, "c": 5.81}, "sites": [["Ag", "2a", 0.25, 0.25, 0.2161], ["Ag", "4e", 0.25, 0.5013, 0.6458], ["Bi", "2b", 0.25, 0.75, 0.1385]]}}, "notes_on_the_results": {"notes": ["Learned potentials relaxed some other structures of this formula and put them higher, and DFT didn't calculate them, so one may still be lower. The nearest are in space groups Pmm2 and P-6m2, and are estimated to lie about 50 and 130 meV per atom higher.", "The relaxed crystal is itself among the listed phases, one built by analogy with a form of Ag₃Sb.", "No lower state came from starting with parallel spins."]}, "run_times": {"relaxation_and_ground_state": ["The learned potential PET-MAD, first guess at the structure, which DFT may not use (8 atoms): 16 s on 4 vCPUs (Intel Xeon).", "Our DFT code, r²SCAN single point, 5 runs (8 atoms): from 9 s (200 k-points, light settings) to 24 s (560 k-points) on 4 vCPUs (Intel Xeon), summing to 78 s.", "Our DFT code, r²SCAN relaxation (8 atoms, 240 k-points, 7 steps): 12 s on 16 vCPUs (AMD EPYC).", "Our DFT code, r²SCAN single point with band energies (8 atoms, 256 k-points, bands at 250 k-points): 8 s on 16 vCPUs (AMD EPYC).", "Our DFT code, r²SCAN single point with density of states (8 atoms, 108 k-points, 864-point k-mesh for the density of states): 15 s on 4 vCPUs (Intel Xeon).", "Our DFT code, r²SCAN+SOC single point with density of states (8 atoms, 108 k-points, 864-point k-mesh for the density of states): 21 s on 16 vCPUs (AMD EPYC).", "Together these used 18 vCPU-minutes."]}}